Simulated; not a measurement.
{"material": "amorphous Si₀.₈Tm₀.₂O₁.₉ on Si", "family": "amorphous insulators on silicon, germanium and other cubic channels", "design": {"channel": "Si", "host": "Si", "guest": "Tm", "share": 0.2, "nitrogen": 0}, "what": "band alignment of amorphous Si₀.₈Tm₀.₂O₁.₉ and Si(001), as the mean of 10 stacks", "method": "A stack is periodic, with two abrupt interfaces on Si(001), and has no native oxide, interlayer, hydrogen or fixed charge. The insulator has just enough extra anions to take the electrons of the faces' cut bonds. The insulator was melted and quenched between the faces by the learned potential PET-MAD, with every mass set to 25 u, under restraints that keep the channel whole, its back bonds free of anions, the anions apart and the film unpolarised. Then r²SCAN relaxed it for up to about eight steps at one k-point, with the channel's inner planes held, and lined up the two sides by the potentials at their atoms. The insulator's edges are medians over 6 cells of the glass alone, which PET-MAD quenched and r²SCAN relaxed. They are from PBE0 with 1/ε∞ of exact exchange, in one snapshot of PET-MAD's zero-point and 300 K vibrations. The channel's edges are HSE06's at r²SCAN's lattice, with the valence edge raised as spin–orbit coupling raises r²SCAN's. The code is our DFT code, but for the channel's lattice and spin–orbit shift and the glass's ε∞, which are VASP's. The optical permittivity is from r²SCAN in VASP.", "check_against_measurements": {"summary": "This method failed its check, against internal photoemission from one group on 12 channels and photoemission from seven groups on silicon. Between channels, a change in the insulator's conduction edge over the channel's valence edge was 0.68 eV off (root mean square), where 0.5 was allowed and predicting no change gives 0.70. A change of insulator was 0.69 eV off for electrons, against 0.64, and 0.87 for holes, against 0.92. Without silica, both were about twice as far off as predicting no change. Against internal photoemission, the conduction edges of insulators other than silica lay 0.5 eV too low on silicon, on average, and 0.5 eV too high on germanium. Barriers for holes were 0.7 eV too high on average, and Al₂O₃'s and HfO₂'s on silicon 0.9 to 2.3 eV too high. Nine of the alloy channels weren't compared, SiGe among them. The channel's gap, which the barrier for electrons subtracts, is unchecked, as are the density, the permittivity and the bonds.", "properties": {}}, "known_limit": "Where our DFT code holds a lanthanide's 4f shell in the core, it uses pslibrary's PAW files with an added f projector. That projector was set by agreement with VASP, so a repeat in VASP isn't wholly independent.", "caveats": ["The potential feels no long-range field, and it sets where the ions near the interface end up, and so the interface's dipole. Melting eight pairs again in r²SCAN moved their mean barriers by up to 0.7 eV, and the standard errors leave that out.", "A stack has a gap if r²SCAN gives it over 0.3 eV at its one k-point. The others are averaged in, and the mean is unsound if they are the majority.", "The learned potential treated Tm as Lu. DFT has Tm with its 4f shell in the core, so the edges leave out any 4f levels.", "By our own rule, a cell is partly crystallised if its cations' strongest Bragg peak is over half a perfect crystal's. Glassy ones have 0.15 to 0.4 of it, and some lie between.", "The hybrid's gaps of these glasses can miss those of real films by about 2 eV either way. Silica's is 9.9 eV against a measured 8.9 (Afanas'ev and Stesmans, 2000)."], "against_photoemission": "This very pair wasn't compared. In the check's SiO₂ on Si, the insulator's conduction edge over the channel's valence edge is 0.11 eV below the median of 3 series of measurements (whose values span 0.2 eV), and the barrier for holes is 1.13 eV above the median of 5 series of measurements (whose values span 0.5 eV). This design may miss by another amount.", "percent_of_stacks_with_a_gap": 80.0, "channel_gap_ev": 1.117, "values": {"electron_barrier_ev": 2.636, "hole_barrier_ev": 4.652, "insulator_gap_ev": 8.405, "density_g_cm3": 3.368, "optical_permittivity": 2.357}, "standard_errors_of_sampling": {"electron_barrier_ev": 0.282, "hole_barrier_ev": 0.306, "insulator_gap_ev": 0.122, "density_g_cm3": 0.069, "optical_permittivity": 0.03}, "standard_deviation_between_stacks_ev": 0.864, "with_the_glass_edges_from": {"r2scan": {"electron_barrier_ev": 1.608, "hole_barrier_ev": 2.396}, "hse06": {"electron_barrier_ev": 1.885, "hole_barrier_ev": 3.211}, "dielectric_dependent_pbe0_at_rest": {"electron_barrier_ev": 2.793, "hole_barrier_ev": 4.812}}, "partly_crystallised_but_counted_with_the_rest": {"stacks": "0 of 10", "cells_of_the_glass": "0 of 6"}, "definitions": "The barrier for holes is the channel's valence edge less the insulator's, and that for electrons is the insulator's conduction edge less the channel's. By our own rule, the glass's valence edge passes over one filled level for every 20 anions, which in oxides usually puts it 0.2 to 0.7 eV under the highest, and with nitrogen can put it further. Its conduction edge passes over up to as many empty levels that are spread over fewer than ten atoms.", "run_times": ["r²SCAN and HSE06 on the channel's crystal in our DFT code (8 atoms): 26 s on 16 vCPUs (Intel Xeon).", "melt, quench and vibrations of the glass with PET-MAD, 6 runs (116 atoms): 1,670 to 2,416 s each on 4 vCPUs (AMD EPYC, Intel Xeon).", "r²SCAN relaxation of the glass in our DFT code, 6 runs (116 atoms): 146 to 759 s each on 16 vCPUs (AMD EPYC, Intel Xeon).", "levels of the glass in our DFT code, once with HSE06 and twice with dielectric-dependent PBE0, 6 runs (116 atoms): 254 to 1,258 s each on 16 vCPUs (AMD EPYC, Intel Xeon).", "melt and quench of the insulator on the channel with PET-MAD, 10 runs (220 atoms): 534 to 1,383 s each on 16 vCPUs (AMD EPYC, Intel Xeon).", "r²SCAN relaxation of the stack in our DFT code, 10 runs (220 atoms): 83 to 177 s each on 16 vCPUs (AMD EPYC, Intel Xeon)."]}